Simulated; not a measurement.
{"formula": "HfZr2Al2", "space_group": "P4/mbm", "property": "relaxed structure and formation energy", "method": {"name": "r²SCAN", "program": "dft", "known_error": "On alloys and other crystals with few anions or none in our tests, it missed measured formation enthalpies by 0.05 eV per atom and volumes by 1.5% on average. Its competing phases and elements may have used any of our builds. Put on one zero, their energies agreed within 0.13 meV per atom in nine of ten, but about one magnetic run in fifty ended in another state."}, "notes": ["A learned potential took the relaxation's first steps, and DFT finished it. No distortion of lower symmetry was looked for, except any that an order of spins or orbitals brings, so the crystal may be unstable against one.", "The values with spin–orbit coupling rest on a further run, with no atom moved. All the others leave it out.", "The hull is built from a list of measured and predicted phases of these elements, in the same method. Most of those were relaxed by a learned potential and then loosely by DFT, which in a few left the potential's cell as it was.", "In our tests the cohesive energies of 22 transition metals missed by 0.4 eV per atom on average, and a compound carries its elements' errors in proportion.", "The states at the Fermi level are averaged over about 0.1 eV.", "The formation energy is relative to hcp Hf, ω-Zr (lower in r²SCAN than its usual form) and fcc Al.", "Our list of phases has no other structure of this formula, so none was compared."], "structure": {"cell": {"a": 7.615, "c": 3.492}, "sites": [["Hf", "2a", 0, 0, 0], ["Zr", "4h", 0.1769, 0.6769, 0.5], ["Al", "4g", 0.3789, 0.8789, 0]], "relaxed_in": "r²SCAN", "before_relaxation": {"source": "a calculated one from the Alexandria database", "space_group": "P4/mbm", "cell": {"a": 7.621, "c": 3.502}, "sites": [["Hf", "2a", 0, 0, 0], ["Zr", "4h", 0.1773, 0.6773, 0.5], ["Al", "4g", 0.3791, 0.8791, 0]]}}, "values": {"formation_energy_eV_per_atom": -0.422, "energy_above_hull_meV_per_atom": 46, "cohesive_energy_eV_per_atom": 5.41, "band_gap_eV": 0.0, "states_at_fermi_level_per_eV_per_atom": 0.96, "unenhanced_sommerfeld_coefficient_mJ_per_K2_per_mol_of_atoms": 2.26, "density_g_per_cm3": 6.8, "volume_Å3_per_atom": 20.25, "magnetic_order": "none", "formation_energy_with_spin_orbit_eV_per_atom": -0.422, "band_gap_with_spin_orbit_eV": 0.0, "states_at_fermi_level_with_spin_orbit_per_eV_per_atom": 0.97, "dimensions_of_bonding": 3, "is_polar": false, "nearest_neighbours_Å": {"Al–Al": 2.61, "Zr–Al": 2.79, "Hf–Al": 3.03}, "neighbours": {"Hf": "4 Al at 3.03 Å, 8 Zr at 3.30 Å and 2 Hf at 3.49 Å", "Zr": "6 Al (2 at 2.79 and 4 at 2.89 Å), 4 Hf at 3.30 Å and 2 Zr at 3.49 Å", "Al": "1 Al at 2.61 Å, 6 Zr (2 at 2.79 and 4 at 2.89 Å) and 2 Hf at 3.03 Å"}, "lowest_mixture_of_other_formulas": [{"formula": "Zr4Al3", "space_group": "P6/mmm", "share_of_atoms": 0.467, "formation_energy_eV_per_atom": -0.512, "structure_is_from": "the Materials Project"}, {"formula": "Hf2Zr2Al3", "space_group": "P6/mmm", "share_of_atoms": 0.467, "formation_energy_eV_per_atom": -0.49, "structure_is_from": "OQMD"}, {"formula": "Hf", "share_of_atoms": 0.067}], "energy_above_that_mixture_meV_per_atom": 46}, "notes_on_the_results": {"notes": ["No lower state came from starting with parallel or opposed spins."]}, "run_times": {"relaxation_and_ground_state": ["The learned potential PET-MAD, first guess at the structure, which DFT may not use (10 atoms): 14 s on 4 vCPUs (AMD EPYC).", "r²SCAN single point, 9 runs (10 atoms): from 10 s (160 k-points, light settings) to 30 s (63 k-points, spin-polarised) on 4 vCPUs (Intel Xeon), summing to 3.0 min.", "r²SCAN single point, 7 runs (spin-polarised, light settings): from 8 s (10 atoms, 160 k-points) to 37 s (20 atoms, 80 k-points) on 16 vCPUs, summing to 2.4 min.", "r²SCAN relaxation, 2 runs (10 atoms): 8 s (448 k-points, 4 steps) and 10 s (192 k-points, 5 steps) on 16 vCPUs.", "r²SCAN single point with band energies (10 atoms, 275 k-points, bands at 125 k-points): 11 s on 16 vCPUs (Intel Xeon).", "r²SCAN single point with density of states (10 atoms, 108 k-points, 864-point k-mesh for the density of states): 24 s on 4 vCPUs (Intel Xeon).", "r²SCAN+SOC single point with density of states (10 atoms, 108 k-points, 864-point k-mesh for the density of states): 40 s on 16 vCPUs (Intel Xeon).", "Together these used 71 vCPU-minutes."]}}